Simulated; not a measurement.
{"formula": "Na2HP3O9", "space_group": "P-1", "property": "orbital make-up of the electronic states", "method": {"name": "r²SCAN, with Löwdin's projections of the states", "program": "our DFT code", "known_error": "In our tests on 61 crystals, our DFT code and VASP agreed within 0.05 eV on a centre and 1 point on a share nine times in ten, but another choice of orbitals often changes a share by 10 to 60% of itself, and typically moves a centre by 0.1 eV, or by 0.3 for an early metal's d and 0.7 for a metal's p."}, "notes": ["Our DFT code projects the states on free atoms' orbitals, made orthogonal by Löwdin's method, and our own script averages over energy, so counts and shares are approximate.", "A shell's centre is the mean energy of the middle 80% of its filled states, over all its element's atoms, and its marks are the means around their 10% and 90% points. Its count includes its share of the bonds, so a formally empty shell has one too.", "What a shell has below the lowest energy that is counted, as in the 2s bands of N, O and F, is left out, so its count can be short.", "Energies are from the valence-band top, and states are counted down to −12 eV. A shell may have gaps between its marks, so its centre is a mean and needn't be a level. Weight in a distant band can pull a mark far out, and the centre too.", "The shares of the highest filled and the lowest empty state are means over any states that are degenerate with them. Those within 0.3 eV can differ, since a flatter band nearby can outweigh that state.", "The remaining notes are on the crystal's structure and ground state.", "The gap in r²SCAN is typically 20 to 30% too narrow, by our tests."], "caution": "Some of these results are doubtful; see the notes after them.", "structure": {"cell": {"a": 6.724, "b": 7.056, "c": 7.703, "alpha": 92.66, "beta": 102.48, "gamma": 89.49}, "sites": [["Na", "2i", 0.0828, 0.1403, 0.3499], ["Na", "2i", 0.4126, 0.8479, 0.641], ["H", "2i", 0.3, 0.4689, 0.3111], ["P", "2i", 0.0408, 0.6632, 0.2706], ["P", "2i", 0.2687, 0.8664, 0.048], ["P", "2i", 0.4008, 0.3392, 0.7269], ["O", "2i", 0.0906, 0.8083, 0.4186], ["O", "2i", 0.0947, 0.7256, 0.0926], ["O", "2i", 0.1431, 0.4682, 0.3101], ["O", "2i", 0.1914, 0.3881, 0.7893], ["O", "2i", 0.2163, 0.8854, 0.8533], ["O", "2i", 0.2933, 0.0336, 0.1737], ["O", "2i", 0.3716, 0.1873, 0.5834], ["O", "2i", 0.4689, 0.7341, 0.0902], ["O", "2i", 0.4874, 0.5255, 0.6939]], "relaxed_in": "r²SCAN", "starting_structure": "a calculated one from the Materials Project"}, "values": {"filled_shells": {"H 1s": {"electrons_per_atom": 0.4, "centre_eV": -7.5, "lower_mark_eV": -9.6, "upper_mark_eV": -4.6}, "P 3p": {"electrons_per_atom": 1.2, "centre_eV": -5.61, "lower_mark_eV": -10.0, "upper_mark_eV": -1.8}, "O 2p": {"electrons_per_atom": 5.0, "centre_eV": -2.81, "lower_mark_eV": -7.3, "upper_mark_eV": -0.5}}, "shares_within_0.3_eV_of_the_valence_band_top_percent": {"O 2p": 97, "P 3p": 1, "the rest": 2}, "shares_within_0.3_eV_of_the_conduction_band_bottom_percent": {"O 2p": 5, "H 1s": 3, "P 3p": 1, "the rest": 91}, "shares_of_the_highest_filled_state_percent": {"O 2p": 97, "P 3p": 1, "the rest": 2}, "shares_of_the_lowest_empty_state_percent": {"O 2p": 4, "H 1s": 3, "P 3p": 1, "the rest": 93}}, "ground_state": {"method": "r²SCAN", "program": "our DFT code", "energy_above_hull_meV_per_atom": 0, "magnetic_order": "none"}, "notes_on_the_results": {"notes": ["The rest of the states lies in shells that aren't named, such as most elements' outer s, or in no orbital, as between the atoms. At the conduction-band bottom it is so large that the named shells are a poor description. Most metals' empty p shells aren't projected on, so their neighbours' counts and shares take in part of that weight."]}, "run_times": {"this_property": ["Our DFT code, r²SCAN single point with density of states (30 atoms, 4×4×4 k-mesh, 576-point k-mesh for the density of states): 1.7 min on 16 vCPUs (AMD EPYC)."]}}